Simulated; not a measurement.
{"reaction": "SbH2Ph → SbH + C6H6", "what": "Reductive elimination of H–Ph from dihydrido(phenyl)antimony, in the gas", "ligands": {"Ph": "phenyl"}, "about": "Each species is calculated as one uncharged molecule in vacuum, in its lowest form found, whatever its form in a real solid, liquid or vapour. Molecules are chosen to fill series, and some have never been made.", "series": ["Reductive elimination of H–Ph from MH2Ph, in the gas", "Reductive elimination of H–X from SbH2X, in the gas"], "method": {"program": "The DFT code, in Gaussian basis sets, with all electrons and scalar relativity (X2C).", "structures": "Shapes, conformers and spins were searched with the learned potential OrbMol-v2. The lowest few of each spin were then relaxed in PBE0-D3(BJ), which also gave the harmonic vibrations. That used x2c-TZVPPall on C and H, and the energies' basis on other atoms.", "energies": "Single points on those structures, each with a search for lower electronic states, in x2c-TZVPPall (quadruple zeta from K on) with added diffuse functions, and with no counterpoise correction. Open shells are unrestricted, and so is a singlet where that lowers it. Each species has the spin that is lowest in ωB97M-V, which is the main method. ωB97M(2) is a double hybrid.", "CCSD(T)": "On restricted Hartree–Fock orbitals, in x2c-TZVPPall, plus MP2's change on going to x2c-QZVPPall with added diffuse functions. Hf to Hg instead have cc-pwCVTZ-PP and cc-pwCVQZ-PP, with core potentials. The valence is correlated, with any shells just under it, and the rest is frozen. It isn't extrapolated to a complete basis.", "thermal_terms": "An ideal gas at 1 bar, of rigid rotors with PBE0-D3(BJ)'s unscaled harmonic vibrations. The entropy of modes under about 100 cm⁻¹ is damped by Grimme's formula. Only one conformer counts, so entropies and free energies of floppy molecules are rough. All the methods share these terms, and the spin–orbit shift.", "charges_and_bond_orders": "Intrinsic charges and spin populations come from the DFT code's own form of intrinsic atomic orbitals, and bond orders are Wiberg–Mayer indices in similar orbitals.", "spin_orbit_coupling": "Its shift is that of self-consistent two-component PBE0, in a triple-zeta basis with spin–orbit core potentials on heavy atoms. A light degenerate radical has its first-order lowering instead, and a free F, Cl or Br atom has its hydride's shift plus that lowering (an atom's from the DFT code's built-in PBE atom)."}, "check_against_measurements": "This reaction counts as unchecked, as the check had too few cases like it. On 16 measured enthalpies of reductive elimination (of H2, CH4, SiH4 or a halogen, mostly from groups 13 and 14), ωB97M-V is off by a mean of 11 kJ/mol (3.7%), and passes the marks that were set beforehand.", "check_of_the_search": "Of 139 random reactions that were searched again, with 2.5 times the effort and other random starts, 0 of 263 species and 2 of 32 saddles came out over 4 kJ/mol lower. The largest fall in a barrier was 41 kJ/mol (13%). The reaction enthalpies moved by a mean of 0.1 kJ/mol (0.04%). That leaves out 1 whose repeat hadn't ended.", "products_less_reactants": {"enthalpy_at_298_K_kJ_per_mol": {"ωB97M-V": 62.2, "PBE0-D3(BJ)": 67.3, "r²SCAN-D4": 60.8, "ωB97M(2)": 70.5, "CCSD(T)": 65.1}, "agreement": "The 5 values agree on its sign. They span 10 kJ/mol, or 16% of ωB97M-V's.", "its_parts_kJ_per_mol": {"ωB97M-V electronic energy": 60.7, "spin–orbit shift": -4.2, "PBE0-D3(BJ) zero-point energy": 3.7, "heating to 298 K": 2.0}, "PBE0-D3(BJ)_entropy_at_298_K_J_per_mol_K": 107, "ωB97M-V_Gibbs_energy_at_1_bar_kJ_per_mol": {"298 K": 30, "500 K": 7, "700 K": -15}, "D3(BJ)_dispersion's_part_of_PBE0's_value_kJ_per_mol": 11.3}, "barrier": {"path": "One step, in the reactant's spin, in which a hydrogen moves from the centre to the ligand, which leaves. No other mechanism was searched, and one may be faster. No saddle in the product's spin was searched, nor the crossing to it, so the real rate may be higher or lower by powers of ten.", "search": "It's the lowest found in 16 tries with the learned potential OrbMol-v2, refined in PBE0-D3(BJ). Only the potential's own saddle, which lies close by, was followed downhill to both sides.", "check_against_measurements": "This reaction counts as unchecked, as the check had too few cases like it. A check on 9 measured activation energies (of β-hydride elimination from alkyls of B, Al and Ga, and of the decay of SiH4, Si2H6 and GeH4) missed its marks, as only 5 gave a saddle in PBE0. With ωB97M-V added for such saddles, 9 of the same cases give one, and ωB97M-V is off by a mean of 10 kJ/mol (6.3%), and most on Si2H6, whose saddle lies under its products. Its changes between like molecules are 83% off, and too few are clear for a verdict.", "notes": ["The saddle is a singlet, and leads to products of that spin or to their complex. Reaching the triplet product needs a change of spin, and a saddle in that spin may lie lower."], "from_the_separate_reactants_to_the_saddle_without_tunnelling": {"enthalpy_at_298_K_kJ_per_mol": {"ωB97M-V": 153.1, "PBE0-D3(BJ)": 136.9, "r²SCAN-D4": 128.6, "ωB97M(2)": 151.0, "CCSD(T)": 146.0}, "agreement": "The 5 values agree on its sign. They span 25 kJ/mol, or 16% of ωB97M-V's.", "its_parts_kJ_per_mol": {"ωB97M-V electronic energy": 160.0, "spin–orbit shift": -0.9, "PBE0-D3(BJ) zero-point energy": -4.5, "heating to 298 K": -1.5}, "PBE0-D3(BJ)_entropy_at_298_K_J_per_mol_K": -14, "ωB97M-V_Gibbs_energy_at_1_bar_kJ_per_mol": {"298 K": 157, "500 K": 159, "700 K": 162}, "D3(BJ)_dispersion's_part_of_PBE0's_value_kJ_per_mol": 0.4}, "saddle_in_PBE0-D3(BJ)": {"imaginary_wavenumber_cm⁻¹": 870, "breaking": [{"bond": "Sb–H", "length_Å": 1.822, "order": 0.54}, {"bond": "Sb–C", "length_Å": 2.267, "order": 0.75}], "forming": [{"bond": "C–H", "length_Å": 1.381, "order": 0.42}], "moving_hydrogen's_intrinsic_charge_e": 0.13, "centre's_intrinsic_charge_e": 0.14, "atoms_Å": "Sb 0.000 0.000 0.000; H 0.785 -0.966 -1.331; H 0.476 -1.263 1.051; C -0.900 -1.101 -2.841; C -1.412 -1.998 -3.759; C -1.452 -3.356 -3.470; C -0.963 -3.811 -2.252; C -0.453 -2.925 -1.321; C -0.439 -1.550 -1.595; H -0.857 -0.046 -3.085; H -1.780 -1.634 -4.711; H -1.849 -4.056 -4.194; H -0.981 -4.870 -2.022; H -0.072 -3.290 -0.376"}}, "rates": {"method": "Transition-state theory for this one path, with no tunnelling or recrossing. It's capped where the step or its reverse would outrun the collisions of hard spheres 5 Å across. No saddle in the product's spin was searched, nor the crossing to it, so the real rate may be higher or lower by powers of ten. It's the forward rate alone, in the high-pressure limit, so a small molecule at a reactor's pressure can be far slower, and a surface far faster. The rates aren't checked against measurements, and an error of 10 kJ/mol changes one 8-fold at 300 °C. The methods share their entropies, whose error can be tenfold too, and isn't in the spread.", "200 °C": {"log10_of_the_rate_per_s": {"ωB97M-V": -4.6, "PBE0-D3(BJ)": -2.8, "r²SCAN-D4": -1.9, "ωB97M(2)": -4.3, "CCSD(T)": -3.8}, "spread_across_methods_in_powers_of_ten": 2.7, "in_ωB97M-V": {"set_by": "the saddle", "ΔH_kJ_per_mol": 152, "log10_of_the_prefactor_of_exp(−ΔH/RT)_per_s": 12.2}}, "300 °C": {"log10_of_the_rate_per_s": {"ωB97M-V": -1.5, "PBE0-D3(BJ)": 0.0, "r²SCAN-D4": 0.7, "ωB97M(2)": -1.3, "CCSD(T)": -0.9}, "spread_across_methods_in_powers_of_ten": 2.2, "in_ωB97M-V": {"set_by": "the saddle", "ΔH_kJ_per_mol": 152, "log10_of_the_prefactor_of_exp(−ΔH/RT)_per_s": 12.3}}, "400 °C": {"log10_of_the_rate_per_s": {"ωB97M-V": 0.6, "PBE0-D3(BJ)": 1.9, "r²SCAN-D4": 2.5, "ωB97M(2)": 0.8, "CCSD(T)": 1.2}, "spread_across_methods_in_powers_of_ten": 1.9, "in_ωB97M-V": {"set_by": "the saddle", "ΔH_kJ_per_mol": 151, "log10_of_the_prefactor_of_exp(−ΔH/RT)_per_s": 12.4}}}, "species": [{"species": "SbH2Ph", "name": "dihydrido(phenyl)antimony", "formula": "C6H7Sb", "spin": "singlet", "starts_relaxed": {"by the learned potential": 24, "by DFT, until clearly higher": 1}, "in_PBE0-D3(BJ)": {"bonds_to_the_centre": [{"ligand": "H", "count": 2, "distances_Å": {"Sb–H": 1.712}, "bond_order": 0.97, "relaxed_force_constant_N_per_m": 223, "ligand's_intrinsic_charge_e": -0.1}, {"ligand": "Ph", "count": 1, "distances_Å": {"Sb–C": 2.146}, "bond_order": 0.93, "relaxed_force_constant_N_per_m": 221, "ligand's_intrinsic_charge_e": -0.22}], "angles_degrees": {"C–Sb–H": [94, 95], "H–Sb–H": [91]}, "centre's_charge_e": {"intrinsic": 0.42, "Bader": 1.03}, "dipole_moment_D": 0.83, "highest_filled_level_eV": -7.16, "orbital_gap_eV": 6.31, "zero_point_energy_kJ_per_mol": 273.0, "entropy_at_298_K_J_per_mol_K": 372, "strongest_harmonic_infrared_bands_[cm⁻¹,km/mol]": [[625, 71], [634, 22], [720, 43], [836, 30], [1951, 311]], "atoms_Å": "Sb 0.000 0.000 0.000; H 1.543 -0.733 0.104; H -0.515 -0.829 1.405; C -1.395 -1.019 -2.530; C -1.925 -1.925 -3.439; C -1.860 -3.284 -3.180; C -1.263 -3.736 -2.011; C -0.733 -2.831 -1.104; C -0.794 -1.462 -1.356; H -1.454 0.043 -2.744; H -2.390 -1.566 -4.350; H -2.274 -3.993 -3.887; H -1.210 -4.799 -1.804; H -0.270 -3.197 -0.196"}}, {"species": "SbH", "name": "antimony monohydride", "formula": "HSb", "spin": "triplet", "⟨S²⟩_in_ωB97M-V": 2.005, "spins_tried": ["singlet", "triplet"], "starts_relaxed": {"by the learned potential": 18, "by DFT, until clearly higher": 2}, "in_PBE0-D3(BJ)": {"bonds_to_the_centre": [{"ligand": "H", "count": 1, "distances_Å": {"Sb–H": 1.716}, "bond_order": 0.99, "relaxed_force_constant_N_per_m": 221, "ligand's_intrinsic_charge_e": -0.08}], "centre's_charge_e": {"intrinsic": 0.08, "Bader": 0.33}, "centre's_intrinsic_spin_population": 2.05, "dipole_moment_D": 0.19, "highest_filled_level_eV": -6.46, "orbital_gap_eV": 3.59, "zero_point_energy_kJ_per_mol": 11.6, "entropy_at_298_K_J_per_mol_K": 212, "strongest_harmonic_infrared_bands_[cm⁻¹,km/mol]": [[1936, 176]], "atoms_Å": "Sb 0.000 0.000 0.000; H -1.532 -0.690 0.351"}}, {"species": "C6H6", "name": "benzene", "formula": "C6H6", "smiles": "c1ccccc1", "spin": "singlet"}], "run_times": ["search over shapes, conformers and spins, with the learned potential OrbMol-v2, 3 runs (2 to 14 atoms): 10 to 61 s each on 4 vCPUs (AMD EPYC).", "PBE0-D3(BJ) relaxations and vibrations, in the DFT code (14 atoms): 116 s on 8 vCPUs (AMD EPYC).", "single points in four functionals, with PBE0's charges and bond orders, in the DFT code, 2 runs (14 atoms): 96 to 110 s each on 8 vCPUs (AMD EPYC).", "PBE0-D3(BJ) relaxations and vibrations, in the DFT code, 2 runs (2 to 12 atoms): 30 to 37 s each on 4 vCPUs (AMD EPYC).", "single points in four functionals, with PBE0's charges and bond orders, in the DFT code, 2 runs (2 to 12 atoms): 19 to 59 s each on 4 vCPUs (AMD EPYC).", "PBE0 single points without and with spin–orbit coupling, in the DFT code, 4 runs (2 to 14 atoms): 6 to 19 s each on 4 vCPUs (AMD EPYC).", "CCSD(T) in a triple-zeta basis, and MP2 in a quadruple-zeta one, in the DFT code, 3 runs (12 to 14 atoms): 21 to 131 s each on 16 vCPUs (AMD EPYC).", "CCSD(T) in a triple-zeta basis, and MP2 in a quadruple-zeta one, in the DFT code (2 atoms): 8 s on 4 vCPUs (AMD EPYC).", "search for the saddle point, with the learned potential OrbMol-v2 (14 atoms): 135 s on 4 vCPUs (AMD EPYC).", "PBE0-D3(BJ) saddle search and vibrations, in the DFT code (14 atoms): 118 s on 8 vCPUs (AMD EPYC)."]}